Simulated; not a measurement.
{"formula": "K3YV2O8", "space_group": "P-3m1", "property": "effective masses", "method": {"name": "r²SCAN without spin–orbit coupling or phonons, as the bare bands' conductivity masses, averaged over each edge's carriers at 300 K", "program": "The DFT code and BoltzTraP2 26.3.1", "known_error": "We have no test on bands as narrow as its holes', whose masses depend strongly on the functional, and whose real carriers often hop as small polarons, while in our tests the electrons' masses of 12 semiconductors were 8% off HSE06's."}, "notes": ["A carrier's mass is the harmonic mean over directions.", "The distance to the next band is the least at one k-point, among the states within 0.1 eV of the edge.", "The remaining notes are on the crystal's structure and ground state.", "A real form can lie above another if it is made at high pressure or temperature. DFT can also misrank two forms, as r²SCAN puts rutile above anatase, and hcp Co above bcc.", "In a chromate or an alkali metal's vanadate, the gap in r²SCAN can be too wide, as four were by 15 to 23% in our tests."], "values": {"electron_mass_mₑ": 1.8, "electron_masses_by_direction_mₑ": {"in the ab plane": 1.5, "along c": 3.7}, "electron_density_of_states_mass_mₑ": 2.8, "effective_density_of_conduction_states_at_300_K_per_cm3": 1.2e+20, "conduction_bottom_at": "Γ", "distance_to_the_next_conduction_band_eV": 0.0, "hole_mass_mₑ": 3.4, "hole_masses_by_direction_mₑ": {"in the ab plane": 3.2, "along c": 3.6}, "hole_density_of_states_mass_mₑ": 9.6, "effective_density_of_valence_states_at_300_K_per_cm3": 7.4e+20, "valence_top_at": "M", "distance_to_the_next_valence_band_eV": 0.0}, "structure": {"cell": {"a": 5.919, "c": 7.523}, "sites": [["K", "1a", 0, 0, 0], ["K", "2d", "1/3", "2/3", 0.3178], ["Y", "1b", 0, 0, 0.5], ["V", "2d", "1/3", "2/3", 0.7608], ["O", "2d", "1/3", "2/3", 0.9794], ["O", "6i", 0.1751, 0.8249, 0.679]], "relaxed_in": "r²SCAN", "starting_structure": "a measured one from the Crystallography Open Database"}, "ground_state": {"method": "r²SCAN", "program": "dft", "energy_above_hull_meV_per_atom": 6, "magnetic_order": "none"}, "notes_on_the_results": {"notes": ["Two bands meet at the conduction bottom.", "The remaining notes are on the crystal's structure and ground state.", "The crystal lies 6 meV per atom above another structure of this formula, one built by analogy with a form of K₃NdV₂O₈, in space group P2_1/m."]}, "run_times": {"this_property": ["r²SCAN single point with band energies, 3 runs (14 atoms, 48 k-points): from 8 s (bands at 10 k-points) to 11 s (bands at 38 k-points) on 4 vCPUs (AMD EPYC), summing to 28 s.", "r²SCAN single point with band energies, 4 runs (14 atoms, 48 k-points): from 9 s (bands at 233 k-points) to 20 s (bands at 320 k-points) on 16 vCPUs (AMD EPYC), summing to 54 s.", "BoltzTraP2, band interpolation and Boltzmann transport (14 atoms, 9 bands, 495 irreducible k-points): 19 s on 4 vCPUs (AMD EPYC).", "Together these used 18 vCPU-minutes."]}}